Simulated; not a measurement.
{"formula": "YPu2F8", "space_group": "C2/m", "property": "relaxed structure and formation energy", "method": {"name": "r²SCAN", "program": "dft", "known_error": "On compounds of Pa to Cm in our tests, with or without rVV10, it missed over 50 measured formation enthalpies by 0.07 to 0.08 eV per atom and 147 volumes by 2.2% on average."}, "notes": ["A learned potential took the relaxation's first steps, and DFT finished it. No distortion of lower symmetry was looked for, except any that an order of spins or orbitals brings, so the crystal may be unstable against one.", "The values with spin–orbit coupling rest on a further run, with no atom moved and the spins started along c. All the others leave it out. With Pa to Cm we haven't tested the coupling's effect on the formation energy against measurement, and it can differ much between functionals and between programs.", "The hull is built from a list of measured and predicted phases of these elements, in the same method. Most of those were relaxed by a learned potential and then loosely by DFT, which in a few left the potential's cell as it was.", "In our tests the cohesive energies of 22 transition metals missed by 0.4 eV per atom on average, and a compound carries its elements' errors in proportion.", "In our tests the cohesive energies of Th to Cm missed by up to 1 eV per atom.", "The density takes Pu's mass number as 244.", "The states at the Fermi level are averaged over about 0.1 eV.", "A label such as F1 counts that element's sites, in the structure's order.", "Our list of phases has no other structure of this formula, so none was compared.", "A partly filled 5f shell has several states in r²SCAN, and a calculation can end in one that is up to 0.1 eV per atom above the lowest, with another gap and another ranking of the magnetic orders. In our tests, r²SCAN's volumes for metals with moments on plutonium ran from 6% too small to 10% too large.", "The moments on plutonium are the spins alone, without the orbital moment, which opposes the spin and is usually as large or larger. The real moments on plutonium, and their order, may be quite different, and in many such metals they vanish. With five 5f electrons plutonium's real moment is about 1 μB at most, and with six it is zero, so a larger spin here doesn't mean a larger real moment.", "Plutonium has no stable isotope, so this crystal is radioactive.", "Without a U, r²SCAN can turn an insulating oxide or halide with moments into a metal.", "r²SCAN can give a metal moments that are too large, or that the real one lacks, and can choose the wrong order."], "caution": "Some of these results are doubtful; see the notes after them.", "values": {"formation_energy_eV_per_atom": -4.068, "energy_above_hull_meV_per_atom": 105, "cohesive_energy_eV_per_atom": 5.67, "band_gap_eV": 0.0, "states_at_fermi_level_per_eV_per_atom": 0.64, "unenhanced_sommerfeld_coefficient_mJ_per_K2_per_mol_of_atoms": 1.52, "density_g_per_cm3": 6.52, "volume_Å3_per_atom": 16.87, "magnetic_order": "ferromagnetic", "kind_of_order_is_decided_in_this_method": false, "net_moment_μB_per_formula_unit": 11.0, "formation_energy_with_spin_orbit_eV_per_atom": -4.021, "band_gap_with_spin_orbit_eV": 0.0, "states_at_fermi_level_with_spin_orbit_per_eV_per_atom": 0.73, "dimensions_of_bonding": 3, "is_polar": false, "nearest_neighbours_Å": {"Y–F": 2.15, "Pu–F": 2.34}, "neighbours": {"Y": "8 F (2 at 2.15, 4 at 2.34 and 2 at 2.43 Å) [distorted YF₈ cube]", "Pu": "8 F at 2.34 to 2.68 Å [distorted PuF₈ cube]", "F1": "1 Y at 2.15 Å and 1 Pu at 2.34 Å", "F2": "1 Y at 2.43 Å and 3 Pu (2 at 2.51 and 1 at 2.68 Å)", "F3": "3 Pu (2 at 2.39 and 1 at 2.48 Å)", "F4": "2 Y at 2.34 Å and 1 Pu at 2.44 Å"}, "shortest_distances_of_other_pairs_Å": {"Y–Pu": 3.96, "Y–Y": 3.99, "Pu–Pu": 3.99}, "lowest_mixture_of_other_formulas": [{"formula": "PuF3", "space_group": "P6_3cm", "share_of_atoms": 0.606, "formation_energy_eV_per_atom": -4.194, "structure_is_by_analogy": true}, {"formula": "YF3", "space_group": "Pnma", "share_of_atoms": 0.364, "formation_energy_eV_per_atom": -4.486, "structure_is_from": "the Materials Project"}, {"formula": "Pu", "space_group": "C2/m", "share_of_atoms": 0.03, "formation_energy_eV_per_atom": -0.025, "lies_below_the_elements_reference": true, "structure_is_from": "the Materials Project"}], "energy_above_that_mixture_meV_per_atom": 105}, "structure": {"cell": {"a": 12.929, "b": 3.99, "c": 7.368, "beta": 102.48}, "sites": [["Y", "2a", 0, 0, 0], ["Pu", "4i", 0.2349, 0, 0.7332], ["F", "4i", 0.0554, 0, 0.745], ["F", "4i", 0.1927, 0, 0.0735], ["F", "4i", 0.3067, 0, 0.447], ["F", "4i", 0.4249, 0, 0.8684]], "relaxed_in": "r²SCAN", "before_relaxation": {"source": "a calculated one from the Alexandria database", "space_group": "C2/m", "cell": {"a": 13.033, "b": 4.04, "c": 7.404, "beta": 101.09}, "sites": [["Y", "2a", 0, 0, 0], ["Pu", "4i", 0.2382, 0, 0.7352], ["F", "4i", 0.0599, 0, 0.745], ["F", "4i", 0.1909, 0, 0.0727], ["F", "4i", 0.3024, 0, 0.4409], ["F", "4i", 0.4264, 0, 0.8673]]}}, "notes_on_the_results": {"notes": ["Through its 8 F, Y shares edges with 2 Y and 6 Pu. Through its 8 F, Pu shares edges with 3 Y and 6 Pu.", "The formation energy is relative to hcp Y (ferromagnetic in r²SCAN, unlike the real metal; the moments lower that metal by about 40 meV per Y atom), distorted δ-Pu (not its usual form, antiferromagnetic in r²SCAN, unlike the real metal) and F₂ molecules.", "The magnetic order is undecided, since the lowest states are too close to rank with confidence.", "Its Fermi level lies about 0.1 eV above a gap of about 0.3 eV, with 1 electron between them for every 11 atoms, and about 0.2 eV below a gap of about 0.4 eV, with 1 hole between them for every 11 atoms. DFT can miss strong correlation in the 5f bands of plutonium, so the real states at the Fermi level may be quite different."]}, "run_times": {"relaxation_and_ground_state": ["The learned potential PET-OMat, first guess at the structure, which DFT may not use (11 atoms): 9 s on 4 vCPUs (AMD EPYC).", "r²SCAN single point, 7 runs (11 atoms, spin-polarised): from 45 s (60 k-points) to 2.4 min (108 k-points, light settings) on 4 vCPUs (Intel Xeon), summing to 9.4 min.", "r²SCAN single point, 13 runs (spin-polarised): from 12 s (22 atoms, 60 k-points, light settings) to 95 s (22 atoms, 270 k-points) on 16 vCPUs, summing to 9.2 min.", "r²SCAN relaxation (11 atoms, 200 k-points, spin-polarised, 6 steps): 42 s on 16 vCPUs (AMD EPYC).", "r²SCAN single point with band energies, 2 runs (11 atoms, 540 k-points, spin-polarised): 37 s (bands at 320 k-points) and 88 s (bands at 20 k-points) on 16 vCPUs.", "r²SCAN single point with density of states (11 atoms, 108 k-points, 864-point k-mesh for the density of states, spin-polarised): 15 s on 16 vCPUs (AMD EPYC).", "r²SCAN+SOC single point with density of states (11 atoms, 108 k-points, 864-point k-mesh for the density of states): 1.8 min on 16 vCPUs (AMD EPYC).", "Together these used 4.4 vCPU-hours."]}}